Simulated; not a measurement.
{"formula": "Yb", "space_group": "Fm-3m", "property": "orbital make-up of the electronic states", "method": {"name": "r²SCAN, with Löwdin's projections of the states", "program": "our DFT code", "known_error": "In our tests on 61 crystals, our DFT code and VASP agreed within 0.05 eV on a centre and 1 point on a share nine times in ten, but another choice of orbitals often changes a share by 10 to 60% of itself, and typically moves a centre by 0.1 eV, or by 0.3 for an early metal's d and 0.7 for a metal's p."}, "notes": ["Our DFT code projects the states on free atoms' orbitals, made orthogonal by Löwdin's method, and our own script averages over energy, so counts and shares are approximate.", "A shell's centre is the mean energy of the middle 80% of its filled states, over all its element's atoms, and its marks are the means around their 10% and 90% points. Its count includes its share of the bonds, so a formally empty shell has one too.", "Energies are from the Fermi level, and states are counted down to −12 eV, or −17 for Yb 5d. A shell may have gaps between its marks, so its centre is a mean and needn't be a level. Weight in a distant band can pull a mark far out, and the centre too.", "Densities of states are of both spins, and are converged to about 5%, except beside narrow peaks and in dips. Those at the Fermi level are averaged over about 0.1 eV, so beside a steep edge they take in its tail.", "The rest of the states lies in shells that aren't named, such as most elements' outer s, or in no orbital, as between the atoms. Most metals' empty p shells aren't projected on, so their neighbours' counts and shares take in part of that weight.", "The d shell of Yb is wide enough to take in part of the neighbours' states, so its weight in the filled states and at the Fermi level can be too high.", "These states are calculated without spin–orbit coupling, which would split Yb 4f.", "The remaining notes are on the crystal's structure and ground state.", "A real form can lie above another if it is made at high pressure or temperature. DFT can also misrank two forms, as r²SCAN puts rutile above anatase, and hcp Co above bcc.", "r²SCAN binds trivalent Yb too weakly, by about 0.6 eV for each Yb atom beyond its usual error, and divalent YbCl₂ by 0.4, in our tests against measurement. It also puts Yb's filled 4f levels too high, which narrows the gap of a compound of divalent Yb or closes it."], "caution": "The crystal's structure or ground state is in some doubt; see the notes after the results.", "structure": {"cell": {"a": 5.199}, "sites": [["Yb", "4a", 0, 0, 0]], "relaxed_in": "r²SCAN", "starting_structure": "a measured one from the Crystallography Open Database"}, "values": {"filled_shells": {"Yb 5d": {"electrons_per_atom": 1.5, "centre_eV": -1.24, "lower_mark_eV": -2.9, "upper_mark_eV": -0.3}, "Yb 4f": {"electrons_per_atom": 13.8, "centre_eV": -0.38, "lower_mark_eV": -0.5, "upper_mark_eV": -0.3}}, "states_at_the_fermi_level_per_eV_per_atom": 0.75, "mean_states_per_eV_per_atom_in_ranges_from_the_fermi_level": {"−1.5 to 0 eV": 9.92, "−0.3 to 0 eV": 6.19, "0 to 0.3 eV": 1.34, "0 to 1.5 eV": 1.53}, "shares_at_the_fermi_level_percent": {"Yb 5d": 61, "Yb 4f": 34, "the rest": 5}, "states_at_the_fermi_level_per_eV_per_atom_of_its_element": {"Yb 5d": 0.46, "Yb 4f": 0.26}}, "ground_state": {"method": "r²SCAN", "program": "our DFT code", "energy_above_hull_meV_per_atom": 24, "magnetic_order": "none"}, "notes_on_the_results": {"notes": ["Within 1.5 eV of the Fermi level the density of states, per eV and atom and averaged over about 0.1 eV, is highest (59.96) at −0.40 eV. It stays above half of that from −0.47 to −0.28 eV. Within 1.5 eV of the Fermi level it is lowest (0.68) at the lower end of that range.", "The remaining notes are on the crystal's structure and ground state.", "Its volume ends 15% smaller than in the measured structure from which it began, which is beyond the usual error.", "The crystal lies 24 meV per atom above another structure of this formula, one from the Materials Project in space group Im-3m.", "Spin–orbit coupling takes the ground state's density of states at the Fermi level from 0.75 to 1.82 per eV per atom. So large a change may come from a sharp peak, and is then unreliable."]}, "run_times": {"this_property": ["Our DFT code, r²SCAN single point with density of states (1 atom, 12×12×12 k-mesh, 22×22×22 k-mesh for the density of states): 7 s on 4 vCPUs (AMD EPYC)."]}}